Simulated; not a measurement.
{"title": "GeH₂ leaving (*Ge)₂GeH₂, on Si₀.₅Ge₀.₅(100)-(2×1), with one H on each dimer atom (after 1 H₂)", "sort": "desorption of a product", "process": "chemical etching, by neutral molecules or atoms in a vacuum, with no ions, light or solvent", "equation": "(*Ge)₂GeH₂ → the surface without it + GeH₂(g)", "notation": "A star marks an atom that is bound to the rest of the solid, a dot a dangling bond, and (g) one molecule or atom in the gas.", "surface": "Si₀.₅Ge₀.₅(100)-(2×1), with one H on each dimer atom. The surface had already been through (*Ge)₂(*SiH)GeH + H₂(g) → (*Ge)₂GeH₂ + *SiH₂. Each earlier step gave the lowest such product that a search found, whatever its barrier.", "series": [{"series": "A surface atom desorbs with its end groups (the atom's end groups: H₂; the atom's bonds to the solid: 2; the earlier steps: 1 × H₂; what leaves with it: H₂)", "what_changes": "the surface and its site", "here": "Si₀.₅Ge₀.₅(100)-(2×1), with one H on each dimer atom; site 1; (*Ge)₂GeH₂"}], "method": {"slab": "The slab was cut from the bulk crystal, with 7 atomic layers and an H-capped back. The lowest 2 layers and their H are held. For this record DFT relaxed all but the 32 held atoms of the slab's 82 (Ge₂₈Si₂₈H₂₆), in a periodic cell of 11.07 by 11.07 Å at 90° (1.22 nm²) that is 25 Å high. The cell's sides and the held atoms' places were set beforehand, with our DFT code, another plane-wave PAW code.", "dft": "Plane-wave PAW DFT in VASP 6.6.1, with a cutoff of 500 eV, a 2×2 mesh of k-points shifted from Γ by 0.5 and 0.5 of a step, Gaussian smearing of 0.01 eV and a dipole correction. Each gas is one molecule in a box, at the same cutoff. The PAW datasets are VASP's Ge_GW, Ge_d, H_GW and Si, whose projectors are applied in real space on slabs. Of an element's two, the one with the d shell as valence is for its atoms in the bonds that the search named, those that leave, those bound to N, O or F before the step, and a gas's. Structures were converged on r²SCAN+rVV10's own forces, to 0.03 eV/Å unless a doubt says otherwise, by our optimiser, in which a learned potential only chooses the next point. Each energy is then a single point from a fresh start, with its total moment held at a whole number. Where a closed shell on a slab had orbitals that polarise easily, or a narrow gap, a start with opposed moments was tried too, and a triplet if that won, if the gap was narrow or, in r²SCAN+rVV10, if one atom had filled and empty levels close together. A molecule with a small gap was tried at other total moments. Other methods began from r²SCAN+rVV10's moments, and on a slab kept an open shell's total. The lowest state is given, and that search can miss a lower one. The values in HSE06-D3(BJ), rev-vdW-DF2 and RPBE are such single points on r²SCAN+rVV10's structures, and not those methods' own minima or saddles. RPBE has no dispersion term, so can put a state that dispersion binds, as it does a large adsorbed molecule, far too high. Short launches in RPBE start each run, seed its spins, and print the charges of r²SCAN+rVV10's orbitals, which they then hold still. Their energies and forces, of which VASP can warn, aren't used. HSE06's exact exchange is on VASP's coarser grid (PRECFOCK = Fast), which by an estimate puts about 1% of such cases off by 0.02 to 0.05 eV, or over 10% of a small value.", "search": "Paths were searched with the potential PET-MAD (PET-MAD-S 1.6, learned from r²SCAN without spin), with D3(BJ) added. From 2 choices of reacting atoms it relaxed 80 poses with the bonds half made, tried to climb from 2 of them to saddles, and drove the bonds from 10 other starts, and found 9 paths, repeats included. The choices were of these sorts: directly; with its two neighbours drawn together. 2 of the lowest paths were then tried in DFT. The record gives the lowest, preferring those without side reactions. A lower path, or another reaction altogether, may exist. Beside those counts, a second search from 22 new starts, with another learned potential, offered DFT no further path. The lowest product was also sought by a second search, from new starts.", "clusters": "A value “on a cluster” is the slab's in HSE06-D3(BJ), plus the named method's less HSE06-D3(BJ)'s on H20Ge6Si6, which is cut from each structure around the reacting atoms, with H on its 16 cut bonds. A gas is its own cluster. Those runs are PySCF's, all-electron and scalar-relativistic (X2C), with density fitting and no counterpoise correction. The functionals are in x2c-TZVPPall with added diffuse functions, and the VV10 and rVV10 terms are evaluated on densities that were converged without them. Whatever the cluster leaves out, such as most of a molecule's binding by dispersion, stays the hybrid's. As a test of the cut, the change from r²SCAN+rVV10 to HSE06-D3(BJ) in the reaction energy differs by 0.14 eV between cluster and slab, or 3% of that value. In six steps of deposition, ωB97M-V's values on a cluster lay a mean 0.07 eV (6%) from its values on the whole slab in our DFT code, mostly binding more, and 0.19 eV (25%) for one adsorption.", "zero_point_terms": "They are harmonic, from the vibrations of 13 atoms at and around the reacting bonds, with all the others held. DFT's are from central differences of 0.03 Å, which soften the turning of an X–H, so that a free H₂'s or HF's reads up to about 200i cm⁻¹. "}, "known_errors": ["Against seven measured activation energies of eliminations from silanes, halodisilanes and germanes in the gas, r²SCAN+rVV10 with zero-point terms was off by 0.18 eV on average (8%), and missed our mark on the changes between like reactions (0.28 eV off, or about 100% of their mean size). On those molecules ωB97M-V (7%) and CCSD(T) (5%) met our marks. Taking SiF₂, SiCl₂, GeCl₂ or GeBr₂ out of a whole dimer on a perfect (100) terrace needed about twice the energy that their measured desorption temperatures imply (2.1 eV or 93% more, for an assumed prefactor of 10¹⁴ per second), which missed our mark, so a real face probably loses them by another route. These checks, and any counts of repeated searches, are from calculations in our DFT code, another code. The quickest 26 of 28 steps that were searched afresh in both codes had the same sort of outcome, though in one a search found only a part of the path. Their r²SCAN+rVV10 barriers and other energies differed by a mean 0.018 eV (under 2%), and by at most 0.05 eV but for two reaction energies (0.13 and 0.28 eV), whose searches probably found different products. The other 2 weren't compared.", "In a random 44 steps with a whole barrier, a harder search from another seed moved that by a mean 0.04 eV (3%), and lowered no highest saddle by over 0.05 eV, but in two it found only a barrier 0.3 or 0.5 eV (5 or 48%) higher. Of eight with a partial or stray path, it lowered one by 1.05 eV (75% of those barriers' mean). Of 11 with no barrier, it gave a saddle in one. ", "Energies are electronic ones, extrapolated to no smearing, with no zero-point, thermal or entropy terms and no spin–orbit coupling. They hold for this slab and coverage, and the slab's size wasn't varied for this case.", "A surface that earlier steps prepared may not be in its lowest form. "], "doubts": ["The alloy is one random arrangement, with each layer half Ge and every dimer Si–Ge, whereas Ge gathers at a real face."], "reacting_bonds": {"mechanism_searched": "The reacting Ge atom and its H₂ are drawn away from every atom that holds them.", "site_and_mechanism": "with its two neighbours drawn together", "bonds_to_break": ["Ge52–Ge44", "Ge52–Ge45"], "pairs_that_the_search_drew_together": ["Ge44–Ge45"]}, "outcome": "No saddle was found. The atoms were dragged into the product's bonding, and fell out of it when they were let go. So as far as it was followed, the step needs only the rise to the products apart. The rest of the way to the gas wasn't calculated.", "values": [{"quantity": "rise with no saddle", "definition": "The energy of the products apart less that of the surface before the step. r²SCAN+rVV10 found no saddle on the way. The other methods didn't test for one.", "eV": {"r²SCAN+rVV10": 4.02, "HSE06-D3(BJ)": 4.17, "rev-vdW-DF2": 3.45, "RPBE": 2.78, "ωB97M-V on a cluster": 4.15}, "agreement": "The slab's 3 methods with dispersion span 0.72 eV, or 18% of r²SCAN+rVV10's value.", "zero_point_term_to_add_eV": {"r²SCAN+rVV10": -0.17}}, {"quantity": "reaction energy", "definition": "The energy of the products apart less that of the surface before the step. It's negative where the step releases energy. The surface after is the lowest of 2 relaxed forms.", "eV": {"r²SCAN+rVV10": 4.02, "HSE06-D3(BJ)": 4.17, "rev-vdW-DF2": 3.45, "RPBE": 2.78, "ωB97M-V on a cluster": 4.15}, "agreement": "The slab's 3 methods with dispersion agree on the sign, and span 0.72 eV, or 18% of r²SCAN+rVV10's value. RPBE, without dispersion, has the same sign as r²SCAN+rVV10.", "zero_point_term_to_add_eV": {"r²SCAN+rVV10": -0.17}}], "notes": ["A separate search over sites and conformers found no product of this equation alone that lies more than 0.05 eV below this path's."], "states": {"about": "All of these are r²SCAN+rVV10's, unless a key names another method. An atom's number is its place in the cell, and a bonded neighbour is any atom within about 1.3 times the sum of the covalent radii, which at a saddle can be a mere contact. Energies count from the surface before the step, with any arriving gas far away. Stiff vibrations are the harmonic ones above 1300 cm⁻¹, of the atoms around the reacting bonds alone. A slab's gap and edges are those of the whole thin slab at its k-points, surface states and underside included, so they aren't the material's own. Those points omit Γ, so they can overstate even the slab's gap, and serve only to compare states. Where a molecule has no bound empty level, its LUMO is a state of its box. The dipole is the whole cell's, and is positive where its positive end is on top. Bader's charges are left out where their basins were doubtful, and on a slab with covalent bonds between like atoms, where their signs can mislead. Hirshfeld's are on another scale, and are usually several times smaller. ", "in_order": [{"state": "the surface before the step", "is": "a minimum", "energy_eV": 0.0, "lengths_Å": {"Ge52–Ge44": 2.43, "Ge52–Ge45": 2.43, "Ge44–Ge45": 3.98}, "stiff_vibrations_per_cm": [2066, 2103, 2158, 2160], "bonded_neighbours_Å": {"Ge44": "Si51 2.39, Ge52 2.43, Ge36 2.44, Ge39 2.45", "Ge45": "Si53 2.40, Si37 2.41, Si40 2.43, Ge52 2.43", "Ge52": "H81 1.53, H76 1.54, Ge44 2.43, Ge45 2.43"}, "hirshfeld_charges_e": {"Ge44": -0.01, "Ge45": -0.01, "Ge52": 0.11}, "gap_eV": {"r²SCAN+rVV10": 1.75, "HSE06-D3(BJ)": 2.14}, "band_edges_from_the_vacuum_eV": {"r²SCAN+rVV10": {"highest_filled": -5.06, "lowest_empty": -3.32}, "HSE06-D3(BJ)": {"highest_filled": -5.27, "lowest_empty": -3.13}}, "dipole_e_Å": 0.01}, {"state": "the path's start", "is": "a minimum", "energy_eV": 0.0, "lengths_Å": {"Ge52–Ge44": 2.43, "Ge52–Ge45": 2.43, "Ge44–Ge45": 3.98}}, {"state": "the path's end", "is": "no minimum, but the point to which the atoms were dragged", "energy_eV": 3.51, "lengths_Å": {"Ge52–Ge44": 3.87, "Ge52–Ge45": 4.1, "Ge44–Ge45": 3.46}}, {"state": "the surface after the step", "is": "a minimum", "lengths_Å": {"Ge44–Ge45": 3.29}, "stiff_vibrations_per_cm": [2152, 2155], "bonded_neighbours_Å": {"Ge44": "Ge36 2.43, Ge39 2.47, Si51 2.50", "Ge45": "Si37 2.41, Si40 2.46, Si53 2.49"}, "hirshfeld_charges_e": {"Ge44": 0.01, "Ge45": 0.0}, "gap_eV": {"r²SCAN+rVV10": 0.67, "HSE06-D3(BJ)": 0.99}, "band_edges_from_the_vacuum_eV": {"r²SCAN+rVV10": {"highest_filled": -5.17, "lowest_empty": -4.5}, "HSE06-D3(BJ)": {"highest_filled": -5.34, "lowest_empty": -4.35}}, "dipole_e_Å": -0.04}, {"state": "the leaving gas", "is": "a molecule of GeH₂", "stiff_vibrations_per_cm": [1906, 1918], "bonded_neighbours_Å": {"Ge52": "H76 1.59, H81 1.59"}, "hirshfeld_charges_e": {"Ge52": 0.23}, "homo_lumo_gap_eV": {"r²SCAN+rVV10": 2.45, "HSE06-D3(BJ)": 3.16}}]}, "structures": {"about": "Positions in Å of the reacting groups and the atoms that hold them, with the vacuum along +z. The minima and saddles are r²SCAN+rVV10's. The slab is periodic in its plane, so two bonded atoms may be printed a cell apart.", "the path's start": "Ge36 5.58 2.82 12.44; Si37 8.23 5.50 12.44; Ge39 8.33 -0.04 12.61; Si40 11.13 2.78 12.56; Ge44 6.85 1.39 13.95; Ge45 9.66 4.21 13.87; Si51 4.99 0.45 15.13; Ge52 8.43 2.66 15.29; Si53 10.52 6.05 15.15; H76 9.46 1.65 15.84; H81 7.80 3.36 16.49", "the surface after the step": "Ge36 5.60 2.83 12.41; Si37 8.21 5.48 12.41; Ge39 8.37 -0.01 12.63; Si40 11.09 2.74 12.59; Ge44 7.09 1.65 13.93; Ge45 9.41 3.99 13.88; Si51 5.15 0.59 15.11; Si53 10.39 5.90 15.13"}, "run_times": ["search for the lowest product with the learned potential PET-MAD and D3(BJ), 2 runs (82 atoms): 128 to 171 s each on 16 vCPUs (AMD EPYC).", "relaxations with the learned potential PET-MAD and D3(BJ) (82 atoms): 71 s on 8 vCPUs (Intel Xeon).", "search for the step's paths with the learned potential PET-MAD and D3(BJ) (82 atoms): 502 s on 16 vCPUs (AMD EPYC).", "starts for a second search with the learned potential PET-MAD and D3(BJ) (82 atoms): 115 s on 8 vCPUs (Intel Xeon).", "searches for saddles and their ends with a learned potential, and not DFT (82 atoms): 14 s on one shared H100.", "first guesses at the step's saddles with the learned potential PET-MAD and D3(BJ) (82 atoms): 232 s on 16 vCPUs (AMD EPYC).", "relaxations with a learned potential, and not DFT (79 atoms): 5 s on one shared H100.", "checks of the proposed structures with the learned potential PET-MAD and D3(BJ) (82 atoms): 24 s on 8 vCPUs (Intel Xeon).", "single points of a molecule or a capped cluster in HSE06-D3(BJ), ωB97M-V, r²SCAN+rVV10, in a triple-zeta basis, in PySCF, 2 runs (29 to 32 atoms): 342 to 797 s each on 16 vCPUs (AMD EPYC).", "single points of a molecule or a capped cluster in HSE06-D3(BJ), ωB97M-V, r²SCAN+rVV10, in a triple-zeta basis, in PySCF (3 atoms): 11 s on 8 vCPUs (AMD EPYC)."]}